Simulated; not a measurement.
{"formula": "Cs2CuHgCl6", "space_group": "I4/mmm", "property": "altermagnetism and spin splitting", "method": {"name": "r²SCAN+U+rVV10 (U = 3 eV on Cu)", "program": "dft", "known_error": "Its classing of a given order agreed with a second analysis for all 137 antiferromagnets in our tests, so it is as sure as the calculated order and structure."}, "notes": ["These values belong to the calculated collinear order, which may well not be the real one, and another order would have others.", "In the calculated order, spins are opposed in half of the Cu–Cu pairs at 7.31 Å and in half at 7.35 Å. The real crystal's pattern can be another.", "The values leave out spin–orbit coupling.", "The remaining notes are on the crystal's structure and ground state.", "In our tests on five chlorides and bromides, the gap in r²SCAN with a U was up to 1.5 eV too narrow.", "r²SCAN+U+rVV10 can choose the wrong magnetic order, or give one to a crystal that really has none."], "values": {"is_altermagnet": false, "largest_spin_moment_within_a_sphere_μB": 0.54}, "structure": {"cell": {"a": 7.309, "c": 10.46}, "sites": [["Cs", "4d", 0, 0.5, 0.25], ["Cu", "2a", 0, 0, 0], ["Hg", "2b", 0, 0, 0.5], ["Cl", "4e", 0, 0, 0.2735], ["Cl", "8h", 0.2214, 0.2214, 0]], "relaxed_in": "r²SCAN+U+rVV10 (U = 3 eV on Cu)", "starting_structure": "a calculated one, made by putting other elements into a structure from the Materials Project or the Crystallography Open Database and relaxing it with the learned potential PET-OMat"}, "ground_state": {"method": "r²SCAN+U+rVV10", "program": "dft", "energy_above_hull_meV_per_atom": 0, "magnetic_order": "antiferromagnetic"}, "notes_on_the_results": {"notes": ["It isn't an altermagnet, since a translation takes one spin's atoms to the other's, which makes the two spins' bands the same at every k-point. None of the orders that were searched is one."]}}